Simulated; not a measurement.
{"formula": "Nb", "space_group": "Im-3m", "property": "sound speeds, the Debye temperature, and rough estimates of the thermal conductivity", "method": {"name": "Christoffel's equation for sound, starting from the crystal as relaxed in revPBE+D3", "program": "dft", "run_in": "revPBE+D3", "by_quantity": ["Debye temperature, longitudinal speed of sound, transverse speed of sound: revPBE+D3, from the elastic constants"], "in_general": "The elastic constants, from strained cells in the ground state's own method, give the speeds and the Debye temperature. Cahill's model gives the conductivity of a glass, and Slack's formula a rough one for the crystal, with no scattering calculated and the anharmonicity guessed from Poisson's ratio. In our test on 51 measured crystals, with r²SCAN's elastic constants, Slack's was typically off by a factor of 2.6, either way. The ground state's own program gives the stresses. Our own scripts fit the elastic constants to them, and apply the published formulas."}, "values": {"longitudinal_sound_speed_of_a_polycrystal_in_km/s": 5.05, "shear_sound_speed_of_a_polycrystal_in_km/s": 1.89, "Debye_mean_of_the_sound_speeds_in_km/s": 2.08, "highest_sound_speed_in_any_direction_in_km/s": 5.5, "lowest_sound_speed_in_any_direction_in_km/s": 1.47, "acoustic_impedance_of_a_polycrystal_in_MRayl": 45.8, "Debye_temperature_from_the_elastic_constants_in_K": 241, "least_lattice_thermal_conductivity_at_300_K_by_Cahill's_model_in_W/(m_K)": 0.68, "lattice_thermal_conductivity_at_300_K_by_Slack's_formula_in_W/(m_K)": null}, "structure": {"cell": {"a": 3.241}, "sites": [["Nb", "2a", 0, 0, 0]], "relaxed_in": "revPBE+D3", "starting_structure": "a measured one from the Crystallography Open Database"}, "notes_on_the_results": {"notes": ["Sound, from the elastic constants by the DFT code's revPBE+D3: in a polycrystal 5.05 km/s lengthwise and 1.89 in shear, from a bulk modulus of 188 GPa, a shear modulus of 32.4 GPa and a density of 9.07 g/cm³. Its acoustic impedance is 45.8 MRayl.", "The three waves' speeds in km/s are 5.50, 1.47 and 1.47 along a. Over all directions they range from 1.47 to 5.50.", "Debye temperature: 241 K, from a mean speed of 2.08 km/s, which is over the single crystal's directions and weights the slowest waves most.", "Cahill's model gives 0.68 W/(m K) at 300 K for the conductivity that its lattice would have as a glass, which is roughly the least that it could have.", "In revPBE+D3 it is a metal, whose electrons carry and scatter heat, so Slack's estimate is left out."]}, "run_times": {"this_calculation": ["revPBE+D3 relaxation in a fixed cell for the elastic constants, 2 runs (1 atom, 29×29×29 k-mesh, 1 step): 7 to 12 s each on 4 vCPUs (AMD EPYC)."]}}